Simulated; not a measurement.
{"title": "SiF₂ leaving (*Si)₂(*SiF)SiF, with its neighbour's F, on Si(100)-(2×1), with one F on each dimer atom (doped with As)", "sort": "elimination of a divalent product", "process": "chemical etching, by neutral molecules or atoms in a vacuum, with no ions, light or solvent", "equation": "(*Si)₂(*SiF)SiF → the surface without it + SiF₂(g)", "notation": "A star marks an atom that is bound to the rest of the solid, a dot a dangling bond, and (g) one molecule or atom in the gas.", "surface": "Si(100)-(2×1), with one F on each dimer atom. As took the place of one Si atom below the surface, two bonds from the reacting atom. The cell is neutral.", "series": [{"series": "A surface atom takes its neighbour's end group and leaves with two (the surface: Si(100)-(2×1), with one F on each dimer atom; the site: 1; the atom's end groups: F; the atom's bonds to the solid: 3; the group that moves: F)", "what_changes": "the dopant", "here": "As"}, {"series": "A surface atom takes its neighbour's end group and leaves with two (the surface: Si(100)-(2×1), with one X on each dimer atom; the site: 1; the atom's end groups: X; the atom's bonds to the solid: 3; the dopant: As; the group that moves: X)", "what_changes": "the halogen X", "here": "F"}], "method": {"slab": "The slab was cut from the bulk crystal, with 7 atomic layers and an H-capped back. The lowest 2 layers and their H are held. For this record DFT relaxed all but the 32 held atoms of the slab's 80 (Si₅₅AsH₁₆F₈), in a periodic cell of 10.87 by 10.87 Å at 90° (1.18 nm²) that is 25 Å high. The cell's sides and the held atoms' places were set beforehand, with our DFT code, another plane-wave PAW code.", "dft": "Plane-wave PAW DFT in VASP 6.6.1, with a cutoff of 500 eV, a 2×2 mesh of k-points shifted from Γ by 0.5 and 0.5 of a step, Gaussian smearing of 0.01 eV and a dipole correction. Each gas is one molecule in a box, at the same cutoff. The PAW datasets are VASP's As_GW, F_GW_new, H_GW and Si, whose projectors are applied in real space on slabs. Structures were converged on r²SCAN+rVV10's own forces, to 0.03 eV/Å unless a doubt says otherwise, by our optimiser, in which a learned potential only chooses the next point. Each energy is then a single point from a fresh start, with its total moment held at a whole number. Where a closed shell on a slab had orbitals that polarise easily, or a narrow gap, a start with opposed moments was tried too, and a triplet if that won, if the gap was narrow or, in r²SCAN+rVV10, if one atom had filled and empty levels close together. A molecule with a small gap was tried at other total moments. Other methods began from r²SCAN+rVV10's moments, and on a slab kept an open shell's total. The lowest state is given, and that search can miss a lower one. The values in HSE06-D3(BJ), rev-vdW-DF2 and RPBE are such single points on r²SCAN+rVV10's structures, and not those methods' own minima or saddles. RPBE has no dispersion term, so can put a state that dispersion binds, as it does a large adsorbed molecule, far too high. Short launches in RPBE start each run, seed its spins, and print the charges of r²SCAN+rVV10's orbitals, which they then hold still. Their energies and forces, of which VASP can warn, aren't used. HSE06's exact exchange is on VASP's coarser grid (PRECFOCK = Fast), which by an estimate puts about 1% of such cases off by 0.02 to 0.05 eV, or over 10% of a small value.", "search": "Paths were searched with the potential PET-MAD (PET-MAD-S 1.6, learned from r²SCAN without spin), with D3(BJ) added. From 3 choices of reacting atoms it relaxed 95 poses with the bonds half made, tried to climb from 6 of them to saddles, and drove the bonds from 10 other starts, and found 11 paths, repeats included. The choices were of these sorts: directly; with the two other neighbours drawn together; with the giver drawn towards the vacancy. 3 of the lowest paths were then tried in DFT. The record gives the lowest, preferring those without side reactions. Each saddle has a negative curvature in DFT, and was followed down on both sides. A lower path, or another reaction altogether, may exist. Beside those counts, a second search from 27 new starts, with another learned potential, offered DFT no further path. The lowest product was also sought by a second search, from new starts.", "zero_point_terms": "They are harmonic, from the vibrations of 14 atoms at and around the reacting bonds, with all the others held. DFT's are from central differences of 0.03 Å, which soften the turning of an X–H, so that a free H₂'s or HF's reads up to about 200i cm⁻¹. "}, "known_errors": ["Against seven measured activation energies of eliminations from silanes, halodisilanes and germanes in the gas, r²SCAN+rVV10 with zero-point terms was off by 0.18 eV on average (8%), and missed our mark on the changes between like reactions (0.28 eV off, or about 100% of their mean size). On those molecules ωB97M-V (7%) and CCSD(T) (5%) met our marks. Taking SiF₂, SiCl₂, GeCl₂ or GeBr₂ out of a whole dimer on a perfect (100) terrace needed about twice the energy that their measured desorption temperatures imply (2.1 eV or 93% more, for an assumed prefactor of 10¹⁴ per second), which missed our mark, so a real face probably loses them by another route. These checks, and any counts of repeated searches, are from calculations in our DFT code, another code. The quickest 26 of 28 steps that were searched afresh in both codes had the same sort of outcome, though in one a search found only a part of the path. Their r²SCAN+rVV10 barriers and other energies differed by a mean 0.018 eV (under 2%), and by at most 0.05 eV but for two reaction energies (0.13 and 0.28 eV), whose searches probably found different products. The other 2 weren't compared.", "In a random 44 steps with a whole barrier, a harder search from another seed moved that by a mean 0.04 eV (3%), and lowered no highest saddle by over 0.05 eV, but in two it found only a barrier 0.3 or 0.5 eV (5 or 48%) higher. Of eight with a partial or stray path, it lowered one by 1.05 eV (75% of those barriers' mean). Of 11 with no barrier, it gave a saddle in one. ", "Energies are electronic ones, extrapolated to no smearing, with no zero-point, thermal or entropy terms and no spin–orbit coupling. They hold for this slab and coverage, and the slab's size wasn't varied for this case.", "One dopant atom in so small a slab is very heavy doping (about 2% of its Si atoms), with no depletion layer. Where its carrier leaves the band for the reacting site, the k-mesh is coarse: in our DFT code a finer one lowered two such barriers on B-doped Si by 0.09 eV (6%). "], "doubts": ["This takes an atom from a perfect terrace, and leaves its neighbour stranded beside the vacancy. On a real face that neighbour can move away, and atoms at steps and defects can leave first, which weren't calculated.", "Some of these results are doubtful; see the notes after them."], "reacting_bonds": {"mechanism_searched": "The reacting Si atom takes F from a neighbour to which it's bonded, and parts from all three of its neighbours.", "site_and_mechanism": "with the two other neighbours drawn together", "bonds_to_form": ["Si49–F76"], "bonds_to_break": ["Si52–F76", "Si49–Si41", "Si49–Si48", "Si49–Si52"], "pairs_that_the_search_drew_together": ["Si41–Si48"]}, "outcome": "Three saddles were found on the path. The step's largest rise is from the surface before the step to the products apart.", "values": [{"quantity": "barrier", "definition": "The energy of saddle 3 less that of the surface before the step. It's the path's largest rise from a minimum to a later saddle.", "eV": {"r²SCAN+rVV10": 3.92, "HSE06-D3(BJ)": 4.02, "rev-vdW-DF2": 3.26, "RPBE": 3.28}, "agreement": "The slab's 3 methods with dispersion span 0.76 eV, or 19% of r²SCAN+rVV10's value.", "zero_point_term_to_add_eV": {"r²SCAN+rVV10": -0.12}}, {"quantity": "reverse barrier", "definition": "The energy of saddle 1 less that of intermediate 2. It's the largest such rise on the way back from the path's end.", "eV": {"r²SCAN+rVV10": 1.01, "HSE06-D3(BJ)": 0.97, "rev-vdW-DF2": 0.87, "RPBE": 0.87}, "agreement": "The slab's 3 methods with dispersion span 0.14 eV, or 14% of r²SCAN+rVV10's value.", "zero_point_term_to_add_eV": {"r²SCAN+rVV10": -0.03}}, {"quantity": "largest rise", "definition": "Each method's own largest rise from one state to a later one, between the reactants and the products, among the states that it calculated. In r²SCAN+rVV10 it's from the surface before the step to the products apart.", "eV": {"r²SCAN+rVV10": 4.32, "HSE06-D3(BJ)": 4.3, "rev-vdW-DF2": 3.62, "RPBE": 3.28}, "agreement": "The slab's 3 methods with dispersion span 0.70 eV, or 16% of r²SCAN+rVV10's value.", "zero_point_term_to_add_eV": {"r²SCAN+rVV10": -0.14}}, {"quantity": "reaction energy", "definition": "The energy of the products apart less that of the surface before the step. It's negative where the step releases energy. The surface after is the lowest of 3 relaxed forms.", "eV": {"r²SCAN+rVV10": 4.32, "HSE06-D3(BJ)": 4.3, "rev-vdW-DF2": 3.62, "RPBE": 3.14}, "agreement": "The slab's 3 methods with dispersion agree on the sign, and span 0.70 eV, or 16% of r²SCAN+rVV10's value. RPBE, without dispersion, has the same sign as r²SCAN+rVV10.", "zero_point_term_to_add_eV": {"r²SCAN+rVV10": -0.14}}, {"quantity": "reaction energy before anything leaves", "definition": "The energy of the path's end less that of the surface before the step.", "eV": {"r²SCAN+rVV10": 3.8, "HSE06-D3(BJ)": 3.94, "rev-vdW-DF2": 3.16, "RPBE": 3.25}, "agreement": "The slab's 3 methods with dispersion agree on the sign, and span 0.78 eV, or 21% of r²SCAN+rVV10's value. RPBE, without dispersion, has the same sign as r²SCAN+rVV10.", "zero_point_term_to_add_eV": {"r²SCAN+rVV10": -0.11}}, {"quantity": "desorption energy of what leaves", "definition": "The energy of the products apart less that of the path's end. It includes the surface's relaxation afterwards, and no barrier to it was searched for.", "eV": {"r²SCAN+rVV10": 0.52, "HSE06-D3(BJ)": 0.36, "rev-vdW-DF2": 0.46, "RPBE": -0.11}, "agreement": "The slab's 3 methods with dispersion agree on the sign, and span 0.16 eV, or 31% of r²SCAN+rVV10's value. RPBE, without dispersion, has the opposite sign to r²SCAN+rVV10.", "zero_point_term_to_add_eV": {"r²SCAN+rVV10": -0.02}}], "notes": ["A separate search over sites and conformers found no product of this equation alone that lies more than 0.05 eV below this path's.", "HSE06-D3(BJ)'s values, and any that build on them, are less sure for the surface before the step, saddle 1, saddle 3, the path's end and the surface after the step, where r²SCAN+rVV10's gap is under 0.3 eV, since exact exchange on so few k-points can open a false gap."], "states": {"about": "All of these are r²SCAN+rVV10's, unless a key names another method. An atom's number is its place in the cell, and a bonded neighbour is any atom within about 1.3 times the sum of the covalent radii, which at a saddle can be a mere contact. Energies count from the surface before the step, with any arriving gas far away. An imaginary wavenumber is from DFT's curvature along a direction that the optimiser's model gave, so its size is roughly a lower limit. An atom's moment is that within its Voronoi cell. A slab's gap and edges are those of the whole thin slab at its k-points, surface states and underside included, so they aren't the material's own. Those points omit Γ, so they can overstate even the slab's gap, and serve only to compare states. Where a molecule has no bound empty level, its LUMO is a state of its box. The dipole is the whole cell's, and is positive where its positive end is on top. Bader's charges are left out where their basins were doubtful, and on a slab with covalent bonds between like atoms, where their signs can mislead. Hirshfeld's are on another scale, and are usually several times smaller. ", "in_order": [{"state": "the surface before the step", "is": "a minimum", "energy_eV": 0.0, "lengths_Å": {"Si49–F76": 3.33, "Si52–F76": 1.6, "Si49–Si41": 2.35, "Si49–Si48": 2.34, "Si49–Si52": 2.41, "Si41–Si48": 3.86}, "bonded_neighbours_Å": {"Si41": "Si50 2.35, Si49 2.35, Si34 2.36, As37 2.41", "Si48": "Si49 2.34, Si36 2.35, Si56 2.35, Si33 2.36", "Si49": "F73 1.60, Si48 2.34, Si41 2.35, Si52 2.41", "Si52": "F76 1.60, Si43 2.34, Si44 2.35, Si49 2.41", "F76": "Si52 1.60"}, "hirshfeld_charges_e": {"Si41": 0.02, "Si48": -0.01, "Si49": 0.18, "Si52": 0.18, "F76": -0.18}, "moments_muB": {"cell": 1.0}, "gap_eV": {"r²SCAN+rVV10": 0.0, "HSE06-D3(BJ)": 0.0}, "dipole_e_Å": -1.04}, {"state": "the path's start", "is": "a minimum", "energy_eV": 0.0, "lengths_Å": {"Si49–F76": 3.33, "Si52–F76": 1.6, "Si49–Si41": 2.35, "Si49–Si48": 2.34, "Si49–Si52": 2.41, "Si41–Si48": 3.86}}, {"state": "saddle 1", "is": "a saddle", "energy_eV": 1.9, "lengths_Å": {"Si49–F76": 1.84, "Si52–F76": 2.02, "Si49–Si41": 2.35, "Si49–Si48": 2.35, "Si49–Si52": 2.37, "Si41–Si48": 3.85}, "angles_deg": {"Si52–F76–Si49": 75, "Si41–Si49–F76": 120, "Si48–Si49–F76": 124, "Si52–Si49–F76": 56}, "imaginary_wavenumber_per_cm": 270, "bonded_neighbours_Å": {"Si41": "Si50 2.35, Si49 2.35, Si34 2.37, As37 2.40", "Si48": "Si49 2.35, Si56 2.35, Si36 2.35, Si33 2.37", "Si49": "F73 1.61, F76 1.84, Si48 2.35, Si41 2.35, Si52 2.37", "Si52": "F76 2.02, Si43 2.29, Si44 2.29, Si49 2.37", "F76": "Si49 1.84, Si52 2.02"}, "hirshfeld_charges_e": {"Si41": 0.03, "Si48": -0.01, "Si49": 0.21, "Si52": 0.09, "F76": -0.15}, "moments_muB": {"cell": 1.0, "Si52": 0.21}, "gap_eV": {"r²SCAN+rVV10": 0.0, "HSE06-D3(BJ)": 0.08}, "dipole_e_Å": -1.02}, {"state": "intermediate 1", "is": "a minimum", "energy_eV": 0.93, "lengths_Å": {"Si49–F76": 1.59, "Si52–F76": 3.05, "Si49–Si41": 2.36, "Si49–Si48": 2.34, "Si49–Si52": 2.92, "Si41–Si48": 3.89}}, {"state": "saddle 2", "is": "a saddle", "energy_eV": 0.98, "lengths_Å": {"Si49–F76": 1.58, "Si52–F76": 3.15, "Si49–Si41": 2.36, "Si49–Si48": 2.34, "Si49–Si52": 3.47, "Si41–Si48": 3.9}, "angles_deg": {"Si52–F76–Si49": 88, "Si41–Si49–F76": 118, "Si48–Si49–F76": 119, "Si52–Si49–F76": 65}, "bonded_neighbours_Å": {"Si41": "Si49 2.36, Si50 2.36, Si34 2.38, As37 2.40", "Si48": "Si49 2.34, Si36 2.35, Si56 2.35, Si33 2.37", "Si49": "F76 1.58, F73 1.62, Si48 2.34, Si41 2.36", "Si52": "Si44 2.35, Si43 2.37", "F76": "Si49 1.58"}, "hirshfeld_charges_e": {"Si41": 0.03, "Si48": -0.02, "Si49": 0.32, "Si52": -0.03, "F76": -0.17}, "moments_muB": {"cell": 1.0, "Si52": 0.59}, "gap_eV": {"r²SCAN+rVV10": 0.83, "HSE06-D3(BJ)": 1.11}, "dipole_e_Å": -1.1}, {"state": "intermediate 2", "is": "a minimum", "energy_eV": 0.89, "lengths_Å": {"Si49–F76": 1.59, "Si52–F76": 3.34, "Si49–Si41": 2.35, "Si49–Si48": 2.33, "Si49–Si52": 4.25, "Si41–Si48": 3.92}, "bonded_neighbours_Å": {"Si41": "Si49 2.35, Si50 2.36, Si34 2.37, As37 2.40", "Si48": "Si49 2.33, Si36 2.35, Si56 2.36, Si33 2.36", "Si49": "F76 1.59, F73 1.60, Si48 2.33, Si41 2.35", "Si52": "Si44 2.34, Si43 2.36", "F76": "Si49 1.59"}, "hirshfeld_charges_e": {"Si41": 0.03, "Si48": -0.02, "Si49": 0.34, "Si52": -0.02, "F76": -0.17}, "moments_muB": {"cell": 1.0, "Si52": 0.59}, "gap_eV": {"r²SCAN+rVV10": 0.54, "HSE06-D3(BJ)": 0.81}, "dipole_e_Å": -1.08}, {"state": "saddle 3", "is": "a saddle", "energy_eV": 3.92, "lengths_Å": {"Si49–F76": 1.61, "Si52–F76": 4.13, "Si49–Si41": 3.85, "Si49–Si48": 4.11, "Si49–Si52": 5.61, "Si41–Si48": 3.13}, "angles_deg": {"Si52–F76–Si49": 153, "Si41–Si49–F76": 61, "Si48–Si49–F76": 74, "Si52–Si49–F76": 19}, "bonded_neighbours_Å": {"Si41": "Si34 2.39, Si50 2.44, As37 2.41", "Si48": "Si36 2.35, Si33 2.38, Si56 2.43", "Si49": "F76 1.61, F73 1.62", "Si52": "Si44 2.34, Si43 2.36", "F76": "Si49 1.61"}, "hirshfeld_charges_e": {"Si41": 0.04, "Si48": -0.02, "Si49": 0.42, "Si52": 0.04, "F76": -0.2}, "moments_muB": {"cell": 1.0, "Si52": 0.36, "Si48": 0.13}, "gap_eV": {"r²SCAN+rVV10": 0.08, "HSE06-D3(BJ)": 0.09}, "dipole_e_Å": -0.72}, {"state": "the path's end", "is": "a minimum", "energy_eV": 3.8, "lengths_Å": {"Si49–F76": 1.61, "Si52–F76": 5.09, "Si49–Si41": 4.01, "Si49–Si48": 5.32, "Si49–Si52": 6.54, "Si41–Si48": 3.13}, "bonded_neighbours_Å": {"Si41": "Si34 2.39, Si50 2.43, As37 2.42", "Si48": "Si36 2.35, Si33 2.37, Si56 2.43", "Si49": "F76 1.61, F73 1.63", "Si52": "Si44 2.34, Si43 2.36", "F76": "Si49 1.61"}, "hirshfeld_charges_e": {"Si41": 0.04, "Si48": 0.01, "Si49": 0.4, "Si52": 0.03, "F76": -0.21}, "moments_muB": {"cell": 1.0, "Si52": 0.37, "Si48": 0.15}, "gap_eV": {"r²SCAN+rVV10": 0.09, "HSE06-D3(BJ)": 0.1}, "dipole_e_Å": -0.77}, {"state": "the surface after the step", "is": "a minimum", "lengths_Å": {"Si41–Si48": 3.28}, "bonded_neighbours_Å": {"Si41": "Si34 2.37, Si50 2.41, As37 2.43", "Si48": "Si36 2.34, Si56 2.40, Si33 2.42", "Si52": "Si43 2.37, Si44 2.44"}, "hirshfeld_charges_e": {"Si41": 0.02, "Si48": -0.01, "Si52": 0.06}, "moments_muB": {"cell": 1.0, "Si41": 0.27, "Si52": 0.18, "Si48": 0.12}, "gap_eV": {"r²SCAN+rVV10": 0.18, "HSE06-D3(BJ)": 0.41}, "band_edges_from_the_vacuum_eV": {"r²SCAN+rVV10": {"highest_filled": -5.81, "lowest_empty": -5.62}, "HSE06-D3(BJ)": {"highest_filled": -5.92, "lowest_empty": -5.51}}, "dipole_e_Å": -0.93}, {"state": "the leaving gas", "is": "a molecule of SiF₂", "lengths_Å": {"Si49–F76": 1.6}, "bonded_neighbours_Å": {"Si49": "F76 1.60, F73 1.60", "F76": "Si49 1.60"}, "hirshfeld_charges_e": {"Si49": 0.41, "F76": -0.21}, "homo_lumo_gap_eV": {"r²SCAN+rVV10": 4.47, "HSE06-D3(BJ)": 5.39}}]}, "structures": {"about": "Positions in Å of the reacting groups and the atoms that hold them, with the vacuum along +z. The minima and saddles are r²SCAN+rVV10's. The slab is periodic in its plane, so two bonded atoms may be printed a cell apart.", "the path's start": "Si33 0.00 5.43 12.45; Si34 2.71 8.16 12.44; Si36 2.70 2.70 12.26; As37 5.44 5.44 12.21; Si41 4.11 6.76 13.73; Si43 4.01 1.40 13.71; Si44 6.76 4.11 13.73; Si48 1.40 4.01 13.71; Si49 3.22 4.92 14.88; Si50 5.96 7.66 14.89; Si52 4.92 3.22 14.88; Si56 0.50 2.21 14.92; F73 2.85 5.35 16.38; F76 5.34 2.85 16.38", "saddle 1": "Si33 -0.01 5.41 12.46; Si34 2.72 8.16 12.44; Si36 2.69 2.68 12.29; As37 5.47 5.46 12.22; Si41 4.12 6.75 13.73; Si43 4.00 1.33 13.73; Si44 6.78 4.09 13.75; Si48 1.41 4.01 13.74; Si49 3.13 5.02 14.98; Si50 5.95 7.66 14.90; Si52 4.74 3.35 14.50; Si56 0.50 2.21 14.93; F73 2.38 5.84 16.15; F76 4.11 4.13 16.26", "saddle 2": "Si33 -0.01 5.42 12.46; Si34 2.73 8.17 12.43; Si36 2.76 2.70 12.33; As37 5.45 5.39 12.28; Si41 4.14 6.78 13.74; Si43 4.13 1.46 13.79; Si44 6.69 3.99 13.83; Si48 1.40 4.00 13.74; Si49 2.61 5.52 15.03; Si50 5.99 7.64 14.92; Si52 5.06 3.08 15.25; Si56 0.52 2.18 14.94; F73 1.52 6.68 15.33; F76 3.04 5.13 16.51", "saddle 3": "Si33 0.03 5.45 12.47; Si34 2.70 8.13 12.47; Si36 2.76 2.77 12.31; As37 5.39 5.39 12.25; Si41 3.86 6.48 13.75; Si43 4.11 1.49 13.75; Si44 6.68 4.00 13.76; Si48 1.65 4.27 13.74; Si49 2.34 6.23 17.29; Si50 5.77 7.50 14.87; Si52 5.79 2.35 15.16; Si56 0.65 2.37 14.90; F73 2.44 7.34 16.11; F76 3.68 5.40 16.96", "the path's end": "Si33 0.03 5.45 12.47; Si34 2.70 8.13 12.47; Si36 2.76 2.77 12.31; As37 5.38 5.39 12.26; Si41 3.84 6.48 13.78; Si43 4.11 1.48 13.74; Si44 6.69 4.00 13.76; Si48 1.64 4.26 13.75; Si49 3.05 7.73 17.51; Si50 5.78 7.49 14.85; Si52 5.82 2.31 15.14; Si56 0.65 2.37 14.90; F73 2.71 8.16 15.97; F76 3.25 6.16 17.26"}, "notes_on_the_results": {"doubts": ["At saddle 3 none of the step's own bonds is clearly forming or breaking: each is either well beyond a bond's length or little changed by the unstable mode, in which Si49 moves most. So it's either a very loose saddle or that of another motion on the way, such as a group's turning. Values that rest on it are this path's, and a better path may lie lower.", "In the surface before the step, the path's start and saddle 1 the slab has no gap over its k-points, as where a carrier spreads through it, so its total moment is only the one that was imposed. "]}, "run_times": ["r²SCAN+rVV10 relaxation in VASP, with the learned potential PET-MAD choosing the steps (80 atoms): 1,385 s on 16 vCPUs (AMD EPYC).", "r²SCAN+rVV10 single point in VASP, after a rough start in RPBE, 13 runs (77 to 80 atoms): 371 to 1,063 s each on 32 vCPUs (AMD EPYC, Intel Xeon).", "search for the step's paths with the learned potential PET-MAD and D3(BJ) (80 atoms): 1,776 s on 16 vCPUs (AMD EPYC).", "starts for a second search with the learned potential PET-MAD and D3(BJ) (80 atoms): 282 s on 8 vCPUs (AMD EPYC).", "searches for saddles and their ends with a learned potential, and not DFT (80 atoms): 109 s on one shared H100.", "r²SCAN+rVV10 relaxation in VASP, with the learned potential PET-MAD choosing the steps, 5 runs (77 to 80 atoms): 359 to 1,593 s each on 32 vCPUs (AMD EPYC, Intel Xeon).", "r²SCAN+rVV10 search for saddles and their ends in VASP, with the learned potential PET-MAD choosing the steps (80 atoms): 36,678 s on 32 vCPUs (AMD EPYC).", "search for the lowest product with the learned potential PET-MAD and D3(BJ) (80 atoms): 96 s on 16 vCPUs (Intel Xeon).", "first guesses at the step's saddles with the learned potential PET-MAD and D3(BJ) (80 atoms): 198 s on 16 vCPUs (Intel Xeon).", "relaxations with a learned potential, and not DFT (77 atoms): 10 s on one shared H100.", "checks of the proposed structures with the learned potential PET-MAD and D3(BJ) (80 atoms): 21 s on 8 vCPUs (Intel Xeon).", "r²SCAN+rVV10 relaxation of a molecule in VASP, with the learned potential PET-MAD choosing the steps (3 atoms): 103 s on 8 vCPUs (AMD EPYC).", "r²SCAN+rVV10 single point of a molecule in VASP, after a rough start in RPBE (3 atoms): 101 s on 8 vCPUs (AMD EPYC).", "rev-vdW-DF2 single point of a molecule in VASP, after a rough start in RPBE (3 atoms): 50 s on 8 vCPUs (AMD EPYC).", "RPBE single point of a molecule in VASP, after a rough start in RPBE (3 atoms): 25 s on 8 vCPUs (AMD EPYC).", "HSE06-D3(BJ) single point of a molecule in VASP, after a rough start in RPBE (3 atoms): 37 s on 8 vCPUs (AMD EPYC).", "rev-vdW-DF2 single point in VASP, after a rough start in RPBE, 7 runs (77 to 80 atoms): 221 to 613 s each on 32 vCPUs (AMD EPYC, Intel Xeon).", "RPBE single point in VASP, after a rough start in RPBE, 7 runs (77 to 80 atoms): 159 to 286 s each on 32 vCPUs (AMD EPYC, Intel Xeon).", "HSE06-D3(BJ) single point in VASP, after a rough start in RPBE, 7 runs (77 to 80 atoms): 926 to 1,856 s each on 32 vCPUs (AMD EPYC, Intel Xeon).", "r²SCAN+rVV10 force constants by finite differences in VASP, 7 runs (77 to 80 atoms): 5,653 to 18,435 s each on 32 vCPUs (AMD EPYC, Intel Xeon).", "r²SCAN+rVV10 force constants by finite differences in VASP (3 atoms): 516 s on 8 vCPUs (AMD EPYC)."]}